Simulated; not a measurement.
{"formula": "GaAlAs2", "space_group": "P-4m2", "property": "a dopant's or impurity's charge states, levels and formation energy", "of": {"defect": "Ce on Ga's site"}, "series": ["Guests on Ga's site in GaAlAs2 (P-4m2)", "Ce on Ga's site in different crystals"], "results": {"r²SCAN": {"method": {"name": "r²SCAN supercell at one k-point, searched from several starting structures in PBEsol, corrected for its size, and set against HSE06's band edges, with the energies of the states that are stable or nearly so from a larger supercell of 96 atoms at four k-points", "program": "VASP 6.6.1 for the supercells and the alignment of the band edges, and our DFT code for the host's permittivities, gap in HSE06 and competing phases, with our own scripts for the search, the relaxations and the size correction", "known_error": "Levels of a 4f shell weren't checked against measurement. In r²SCAN, Eu's lay 1.1 and 2.9 eV nearer the valence band, in two crystals, than an empirical model of spectra puts them. Formation energies were checked only for 8 interstitial 3d metals in Si, and were 0.43 eV (16%) from measured ones on average, and mostly too low.", "formation_energies": "They are VASP's, all lowered by 0.03 eV, which is our DFT code's difference from it on single points at a charge of 0, each with its own elements. That is because VASP's PAW files here are lighter."}, "values": {"host_band_gap_in_HSE06_eV": 1.85, "stable_charges": [1, 0], "transition_levels": [{"charges": "+1/0", "above_valence_band_eV": 0.14, "below_conduction_band_eV": 1.7}], "formation_energy_with_fermi_level_at_valence_band_top_eV": {"+1": 2.5, "0": 2.64, "-1": 5.02, "-2": 7.05}, "formation_energy_with_fermi_level_in_mid_gap_eV": 2.64, "growth_for_these_energies": {"favours_the_defect": "most", "chemical_potentials_from_elements_at_0_K_eV": {"Ce": -3.54, "Ga": -0.9}, "in_equilibrium_with": ["solid GaAs from the Materials Project", "solid CeAs from the Materials Project"]}, "unpaired_electrons": {"+1": 0, "0": 1}}, "bader_charges": {"method": "Bader's partition of r²SCAN's density in our DFT code, on VASP's structures and spins, in units of e. They are usually much smaller than formal charges.", "by_the_cell's_charge": {"+1": {"guest": 1.65, "atom_that_it_replaces": 0.79, "nearest_neighbours": [{"element": "As", "count": 4, "mean_charge": -1.53, "in_the_perfect_crystal": -1.45}]}, "0": {"guest": 1.62, "atom_that_it_replaces": 0.79, "nearest_neighbours": [{"element": "As", "count": 4, "mean_charge": -1.67, "in_the_perfect_crystal": -1.45}]}}}, "second_code": {"method": "Our DFT code repeated the stable states in r²SCAN as single points on VASP's structures and spins, with its own PAW files and its own energies of the elements. It then searched each for a lower electronic state, with the spin free and the atoms held. The structures, the band edges, any change in a larger supercell and any hydrogen-like estimate are taken from the first calculation, so those aren't checked.", "levels_above_valence_band": {"(+1/0)": {"VASP_eV": 0.14, "dft_eV": 0.1, "difference_as_percent_of_the_gap": -2.3}}, "formation_energy_from_the_elements_in_mid_gap": {"VASP_eV": 0.04, "dft_eV": 0.01}, "search_by_charge": {"+1": "It found no state more than 0.05 eV lower.", "0": "It found no state more than 0.05 eV lower."}}, "g0w0": {"method": "Our DFT code ran G₀W₀ from r²SCAN, without spin–orbit coupling, on the host's own cell, with a k-mesh of 4×4×3, and on the defect's closed shells, with the supercell's 48 sites and one k-point. A closed shell's quasiparticle gives the level with the atoms held, and our own code corrects that for the cell's size, taking its charge as a point. VASP's energy of the relaxation that follows is added where an electron leaves, and subtracted where one arrives. A level that takes several electrons at once is the mean of its steps. These levels weren't converged in the cell's size or checked against measurements, and a d or f level can depend strongly on the functional from which G₀W₀ starts.", "host's_gap_eV": 2.04, "levels": {"(+1/0)": {"r²SCAN's_level_as_percent_of_HSE06's_gap": 8, "doubt": "Our DFT code warned of this quasiparticle, or it mixes several of r²SCAN's orbitals.", "G₀W₀'s_level_above_its_valence_band_eV": 0.29, "as_percent_of_its_gap": 14, "steps": [{"from_charge": 1, "to_charge": 0, "G₀W₀'s_level_with_the_atoms_held_eV": 0.55, "r²SCAN's_relaxation_energy_eV": 0.22, "change_in_a_larger_supercell_eV": -0.04}]}}}}, "HSE06": {"method": {"name": "HSE06 supercell at one k-point, with the atoms relaxed from where r²SCAN left them after a search in PBEsol, and corrected for its size, with r²SCAN's changes of energy in a larger supercell of 96 atoms at four k-points", "program": "Our DFT code, after the semilocal runs in VASP 6.6.1, with our own scripts for the search, the relaxations and the size correction", "known_error": "Levels of a 4f shell weren't checked against measurement. In r²SCAN, Eu's lay 1.1 and 2.9 eV nearer the valence band, in two crystals, than an empirical model of spectra puts them."}, "values": {"host_band_gap_eV": 1.85, "stable_charges": [0], "transition_levels": []}}, "DD-RSH-CAM": {"method": {"name": "DD-RSH-CAM supercell at one k-point, with the atoms relaxed from where r²SCAN left them after a search in PBEsol, and also from where the other hybrid did, and corrected for its size, with r²SCAN's changes of energy in a larger supercell of 96 atoms at four k-points", "program": "Our DFT code, after the semilocal runs in VASP 6.6.1, with our own scripts for the search, the relaxations and the size correction", "known_error": "Levels of a 4f shell weren't checked against measurement. In r²SCAN, Eu's lay 1.1 and 2.9 eV nearer the valence band, in two crystals, than an empirical model of spectra puts them."}, "values": {"host_band_gap_eV": 2.01, "stable_charges": [0], "transition_levels": []}}}, "agreement": "The functionals r²SCAN, HSE06 and DD-RSH-CAM disagree on whether this defect can turn positive (a donor level): in r²SCAN it is stable at a charge of +1 and 0; in HSE06 and DD-RSH-CAM at 0. A level counts here however deep it is, and needn't dope the crystal. No level has a value in two of them. These results aren't independent: the hybrids start from r²SCAN's structures and spins, or from each other's, and try no other charge, and r²SCAN takes HSE06's band edges. At a charge of +1 their spins differ, with a net moment of 0 μB in r²SCAN, 0 μB in HSE06 and 2 μB in DD-RSH-CAM.", "formation_energy_from_the_elements_in_mid_gap": {"about": "The guest comes from its element at 0 K, and any atom that it replaces returns to its own, so no compound limits their chemical potentials. The Fermi level is in the middle of HSE06's gap, and each method has its own lowest charge there. The elements have r²SCAN's structures and magnetic orders in each method, but for weak moments and moves worth under 0.05 eV, and any change that r²SCAN found in a larger supercell is added in each. Unless it's noted otherwise, the r²SCAN and rev-vdW-DF2 values are VASP's, shifted by our DFT code's difference from it on single points in r²SCAN. The HSE06 value comes from the same code and supercells as its levels, with no dispersion forces. The rev-vdW-DF2 value comes from single points in VASP on r²SCAN's structures and spins, at each charge within 0.5 eV of the lowest in r²SCAN. HSE06's and rev-vdW-DF2's formation energies haven't been checked against measurements. HSE06's value rests on elemental Ce, and a hybrid is poorly suited to a metal with partly filled d bands.", "r²SCAN": {"program": "VASP, shifted towards our DFT code", "charge": 0, "energy_eV": 0.01}, "HSE06": {"program": "our DFT code", "charge": 0, "energy_eV": -0.71, "by_charge_with_fermi_level_at_valence_band_top_eV": {"0": -0.71}}, "rev-vdW-DF2": {"program": "VASP, shifted towards our DFT code", "charge": 0, "energy_eV": 0.76}, "agreement": {"on_the_sign": "they disagree", "spread_eV": 1.47, "spread_as_percent_of_the_mean_size": 298}}, "explaining_quantities": {"about": "These are for the first supercell, and the charges that came out stable, except those whose energy is only an estimate. Each functional relaxes from the last one's structure, and stops once it's predicted to gain under 8 meV more (16 in r²SCAN, after its first step), so distances may be a few hundredths of an Å off its own minimum, or still the last one's. One k-point can split bonds that should be equal, by as much as 6% for a soft centre in a narrow gap, and so a splitting of that size doesn't show a real distortion. A guest's move off its site may be false too. Orbitals are Kohn–Sham ones at the supercell's one k-point, which misses the band edges, and count from that functional's own valence-band top with no correction for the cell's charge, so they aren't transition levels. The nearest atoms needn't all be bonded.", "host_band_edges_on_r²SCAN's_structure_with_the_mean_potentials_aligned": {"r²SCAN": {"valence_band_top_eV": 0.0, "conduction_band_bottom_eV": 1.45}, "HSE06": {"valence_band_top_eV": -0.2, "conduction_band_bottom_eV": 1.65}}, "host_static_permittivity_in_r²SCAN_principal_values": [11.8, 11.8, 11.8], "r²SCAN": {"moments_and_shares": "within VASP's atomic spheres", "nearest_atoms_of_the_replaced_atom_Å": {"As": [2.46, 2.46, 2.46, 2.46]}, "by_charge": {"+1": {"nearest_atoms_Å": {"As": [2.72, 2.72, 2.73, 3.1], "Ga": [3.33]}, "guest_off_its_site_Å": 0.96, "largest_move_of_a_host_atom_Å": 0.45, "the_cell's_moment_μB": 0, "highest_filled_orbital": {"eV": -0.2, "percent_on_the_guest": 11}, "lowest_empty_orbital": {"eV": 0.32, "percent_on_the_guest": 96}}, "0": {"nearest_atoms_Å": {"As": [2.81, 2.82, 2.83, 2.85]}, "guest_off_its_site_Å": 0.17, "largest_move_of_a_host_atom_Å": 0.45, "the_cell's_moment_μB": 1, "moment_on_the_guest_μB": 0.96, "highest_filled_orbital": {"eV": 0.54, "percent_on_the_guest": 97}, "lowest_empty_orbital": {"eV": 1.48, "percent_on_the_guest": 99}}}}, "HSE06": {"moments_and_shares": "Hirshfeld's and Voronoi's, in our DFT code", "nearest_atoms_of_the_replaced_atom_Å": {"As": [2.46, 2.46, 2.46, 2.46]}, "by_charge": {"0": {"nearest_atoms_Å": {"As": [2.79, 2.79, 2.82, 2.82]}, "guest_off_its_site_Å": 0.15, "largest_move_of_a_host_atom_Å": 0.42, "the_cell's_moment_μB": 1, "moment_on_the_guest_μB": 1.01, "highest_filled_orbital": {"eV": -0.2, "percent_on_the_guest": 5}, "lowest_empty_orbital": {"eV": 2.34, "percent_on_the_guest": 11}}}}, "DD-RSH-CAM": {"moments_and_shares": "Hirshfeld's and Voronoi's, in our DFT code", "nearest_atoms_of_the_replaced_atom_Å": {"As": [2.46, 2.46, 2.47, 2.47]}, "by_charge": {"0": {"nearest_atoms_Å": {"As": [2.8, 2.8, 2.83, 2.84]}, "guest_off_its_site_Å": 0.17, "largest_move_of_a_host_atom_Å": 0.44, "the_cell's_moment_μB": 1, "moment_on_the_guest_μB": 1.02, "highest_filled_orbital": {"eV": -0.19, "percent_on_the_guest": 6}, "lowest_empty_orbital": {"eV": 2.42, "percent_on_the_guest": 10}}}}}, "structure": {"host": {"relaxed_in": "r²SCAN", "relaxed_by": "our DFT code", "cell": {"a": 4.014, "c": 5.669}, "sites": [["Ga", "1a", 0, 0, 0], ["Al", "1c", 0.5, 0.5, 0.5], ["As", "2g", 0, 0.5, 0.2507]], "starting_structure": "an ordered model of a disordered alloy, made by putting other elements into a structure from the Materials Project or the Crystallography Open Database and relaxing it with the learned potential PET-OMat"}, "defect_in_r²SCAN": {"supercell_vectors_Å": [[-4.014, -8.028, -5.669], [4.014, -8.028, 5.669], [-8.028, 4.014, 5.669]], "the_16_nearest_atoms_from_the_guest_by_charge_Å": {"+1": [["As", -0.91, -2.3, 1.13], ["As", 1.45, 0.02, -2.3], ["As", -0.87, 2.33, 1.1], ["As", -2.54, 0.0, -1.77], ["Ga", 3.28, 0.04, -0.6], ["Al", 1.18, -2.1, 2.43], ["Al", 1.19, 2.17, 2.42], ["As", 3.1, -1.98, 0.86], ["As", 3.1, 2.03, 0.86], ["As", 1.18, 0.04, 3.67], ["Ga", -0.8, -4.12, -0.47], ["Al", 1.21, -2.08, -3.48], ["Ga", -0.78, 4.15, -0.5], ["Al", 1.23, 2.11, -3.5], ["Al", -2.91, 2.05, 2.39], ["Al", -2.95, -2.05, 2.43]], "0": [["As", 0.07, 2.36, 1.53], ["As", 0.05, -2.35, 1.54], ["As", -2.19, 0.0, -1.79], ["As", 2.25, 0.0, -1.75], ["Al", -2.0, 2.07, 2.75], ["Al", -2.01, -2.07, 2.76], ["Ga", -4.02, -0.01, -0.2], ["Al", 2.11, -2.07, 2.76], ["Ga", 0.06, -4.05, -0.16], ["Al", 2.11, 2.09, 2.77], ["Ga", 0.04, 4.06, -0.17], ["Ga", 4.08, 0.02, -0.13], ["Al", -2.01, 2.03, -3.06], ["Al", -2.02, -2.04, -3.05], ["Al", 2.09, -2.03, -3.04], ["Al", 2.08, 2.03, -3.05]]}}}, "notes": {"on all the methods": ["Charges from +1 to −3 were calculated, in a supercell of 48 atoms whose images lie 10.6 Å apart. There, at one mean-value k-point, away from Γ, VASP relaxed 54 defect structures with PBEsol, and then, with r²SCAN, the best at each charge that the defect held. A relaxation stops, often at its first step in the second functional, once it is predicted to gain under 4 meV more in the first or 8 meV in the second (16 after its first step), and that gain is counted. One that runs out of steps may have up to 50 meV left. The size correction (after Kumagai and Oba) uses a static permittivity of 11.8. Of the structures in PBEsol, 20 began from random distortions, at charges of +1, 0 and −1. Where PBEsol left other forms near the best there, the lowest few were relaxed in r²SCAN too. Last, seven in PBEsol began from the best structure of a nearby charge. That stage, with its finds carried to nearby charges, lowered the first supercell's own state by 0.06 eV at 0. Since the first supercell's size can decide between close structures, four more of them, at charges of +1 and 0, were relaxed in r²SCAN in a larger one too. No clearly lower state came of that.", "Only the nearest neighbours are listed, so longer bonds may be left out.", "Every value leaves out spin–orbit coupling, which in r²SCAN narrows the host's gap by 0.10 eV (7%).", "The host was relaxed with its symmetry kept. On a coarser k-mesh that both codes took, VASP's gap with the supercell's PAW files differs from our DFT code's in HSE06 by −0.003 eV (−0.2%), and in DD-RSH-CAM by −0.003 eV (−0.2%).", "DD-RSH-CAM's share of exact exchange comes from the electronic permittivity in r²SCAN, and wasn't made self-consistent. Fitted to the screening in the random-phase approximation on r²SCAN's bands, its inverse range is 1.20 Å⁻¹.", "The search can still miss a lower structure. In 91 settled defects of a random sample, twelve further random starting structures at each charge that they held lowered the least energy at some Fermi level by over 0.1 eV in 11, in r²SCAN's first supercell. The median of those falls was 0.4 eV (17% of the gap), and the largest 1.9 eV. Counting unstable charges too, 27 of 424 states fell by over 0.1 eV. This record's values include no such further random structures.", "At a charge of 0, the stage with random starts replaced the search's earlier state, for a gain of under 0.5 eV. That earlier state may not have gone on to any larger supercell or hybrid, where it could be the lower. ", "To scale any error here, 0.1 eV is 5.4% of this crystal's gap in HSE06. The tests and other runs of ours that the methods' notes cite mostly used earlier builds of the programs."], "on r²SCAN": ["Aligned by the mean electrostatic potential, HSE06's valence-band top lies 0.20 eV below r²SCAN's, and its conduction-band bottom 0.19 eV above r²SCAN's, whose gap is 1.45 eV with the supercell's settings. Unless it is said below, a deep level stays put while those edges move, so its depth changes by that edge's shift.", "With r²SCAN, VASP also relaxed the states that are stable or nearly so in a larger supercell, of 96 atoms whose images lie 13.9 Å apart, and corrected them likewise. That changed their energies by +0.12 eV at +1 and +0.08 eV at 0. In that cell they and the perfect crystal were last relaxed with four k-points in place of one, which by itself changed their energies by up to 0.03 eV. The results include those changes, while the structures are the first cell's. Any other charge takes the change of the nearest one that was repeated. Counting from the valence-band top, the first cell alone gave (+1/0) at 0.18 eV.", "At a charge of +1, it has 4 As at 2.72 to 3.10 Å, where Ga had 4 As at 2.46 Å, and lies 1.0 Å off the site. At a charge of 0, with one unpaired electron and 96% of the atoms' spin on one Ce, it has 4 As at 2.81 to 2.85 Å, where Ga had 4 As at 2.46 Å.", "These energies put the crystal 4 meV per atom above its competing phases of other formulas, which is within the functional's error, so it is taken as level with them, which narrows the chemical potentials' range or fixes them.", "Where Ce has a partly filled d or f shell, its levels are less sure, since r²SCAN misplaces such a shell. Spin–orbit coupling is left out, though it is strong in the f shell of Ce.", "With the Fermi level at the valence-band top, the formation energy is 9.69 eV at a charge of −3. By these runs that charge is never stable, and in a larger cell the defect may not keep it.", "At a charge of −1, where it isn't stable, the last carriers may be the band's own, which only so small a cell holds near the defect. The level (+1/0) lies inside r²SCAN's own valence band, and would leave the gap if it moved with that edge to HSE06's.", "The chemical potentials rest on energies at 0 K in r²SCAN, by our DFT code, of the elements, the host and any competing phases, each relaxed within its symmetry and searched for lower magnetic states in small cells. Those phases were picked from lists of known and predicted crystals by earlier calculations and learned potentials' estimates, so one may have been missed. Unmeasured cells that seem to be only the host with a little of the guest weren't counted.", "The formation energy depends only on the difference between the two chemical potentials, and other pairs may give the same."], "on HSE06": ["Our DFT code then relaxed the perfect cell and five of the defect's structures in HSE06, on the same lattice. The perfect cell's atoms hardly moved. The valence-band top and the gap of 1.85 eV are HSE06's by our DFT code for the crystal's own cell, whose atoms were relaxed likewise, but on a k-mesh and with its symmetry kept. That hardly changed the gap.", "At each structure's end our DFT code searched for a lower electronic state, with the net spin free. The atoms were held in that search, so it can miss a state that is lower only once they have moved. At a charge of +1 the state that counts is that search's, with opposed moments and no net spin, and lies 0.40 eV below the state with no net spin from which the search began, which is part of its gain on relaxing.", "With r²SCAN, VASP also relaxed the states that are stable or nearly so in a larger supercell, of 96 atoms whose images lie 13.9 Å apart, and corrected them likewise. That changed their energies by +0.12 eV at +1 and +0.08 eV at 0. In that cell they and the perfect crystal were last relaxed with four k-points in place of one, which by itself changed their energies by up to 0.03 eV. HSE06 wasn't run in that cell, and its energies at those charges are given the same changes. Any other charge takes the change of the nearest one that was repeated.", "The defect is neutral at every Fermi level, with no level found in the gap. No positive state was found to be stable in the gap (though the crossing (+1/0) lies only 0.13 eV inside the valence band). No negative state was found to be stable in the gap (though the crossing (0/−1) lies only 0.44 eV inside the conduction band).", "Counting from the valence-band top, the study from r²SCAN's energies, in the same gap, has (+1/0) at 0.14 eV.", "At a charge of 0, with one unpaired electron and 98% of the atoms' spin on one Ce, it has 4 As at 2.79 to 2.82 Å, where Ga had 4 As at 2.46 Å.", "At a charge of +1 it can rearrange, but the best such structure that was found misses being stable by 0.13 eV where it comes nearest: it has 4 As at 2.79 to 2.93 Å, where Ga had 4 As at 2.46 Å, and lies 0.7 Å off the site, and one As atom has moved 0.8 Å away from the defect's site.", "The defect's own relaxation in HSE06 gained 0.43 eV at +1, 0.01 eV at 0, 0.01 eV at −1, 0.02 eV at −2 and 0.04 eV at −3.", "Where Ce has a partly filled d or f shell, its levels are less sure, since its starting structures and spins come from semilocal functionals, and a hybrid too can misplace such a shell. Spin–orbit coupling is left out, though it is strong in the f shell of Ce."], "on DD-RSH-CAM": ["Our DFT code then relaxed the perfect cell and six of the defect's structures in DD-RSH-CAM, on the same lattice. The perfect cell's atoms moved by up to 0.01 Å, which gained 0.01 eV, and the defect's structures were given the same moves beforehand. The valence-band top and the gap of 2.01 eV are DD-RSH-CAM's by our DFT code for the crystal's own cell, whose atoms were relaxed likewise, but on a k-mesh and with its symmetry kept. That narrowed the gap by 0.01 eV. DD-RSH-CAM's share of exact exchange falls from 100% at short range to 10% at long range, which is the inverse of the crystal's electronic permittivity, and is half way between at 0.4 Å.", "At each structure's end our DFT code searched for a lower electronic state, with the net spin free. The atoms were held in that search, so it can miss a state that is lower only once they have moved. At a charge of +1 the state that counts is that search's, with two unpaired electrons, and lies 0.57 eV below the state with no net spin from which the search began, which is part of its gain on relaxing.", "At a charge of +1 the defect was also relaxed from the structure and spin that it has in HSE06, which gave no clearly lower state that it holds tightly.", "With r²SCAN, VASP also relaxed the states that are stable or nearly so in a larger supercell, of 96 atoms whose images lie 13.9 Å apart, and corrected them likewise. That changed their energies by +0.12 eV at +1 and +0.08 eV at 0. In that cell they and the perfect crystal were last relaxed with four k-points in place of one, which by itself changed their energies by up to 0.03 eV. DD-RSH-CAM wasn't run in that cell, and its energies at those charges are given the same changes. Any other charge takes the change of the nearest one that was repeated.", "The defect is neutral at every Fermi level, with no level found in the gap. No positive state was found to be stable in the gap (though the crossing (+1/0) lies only 0.02 eV inside the valence band). No negative state was found to be stable in the gap (though the crossing (0/−1) lies only 0.25 eV inside the conduction band).", "Counting from the valence-band top, the study from r²SCAN's energies, in HSE06's gap of 1.8 eV, has (+1/0) at 0.14 eV. That puts (+1/0) 1.70 eV below HSE06's conduction-band bottom.", "At a charge of 0, with one unpaired electron and 98% of the atoms' spin on one Ce, it has 4 As at 2.80 to 2.84 Å, where Ga had 4 As at 2.46 Å.", "The defect's own relaxation in DD-RSH-CAM gained 0.65 eV at +1, 0.01 eV at 0, 0.02 eV at −1, 0.02 eV at −2 and 0.07 eV at −3.", "Where Ce has a partly filled d or f shell, its levels are less sure, since its starting structures and spins come from semilocal functionals, and a hybrid too can misplace such a shell. Spin–orbit coupling is left out, though it is strong in the f shell of Ce."]}, "run_times": ["HSE06 single point, with a search for lower states, in our DFT code (48 atoms): 100 s on 8 vCPUs (AMD EPYC).", "HSE06 relaxation, with a search for lower states, in our DFT code, 6 runs (48 atoms): 65 to 4,163 s each on 8 vCPUs (AMD EPYC, Intel Xeon).", "HSE06 band edges of the host in our DFT code (4 atoms): 5 s on 16 vCPUs (AMD EPYC).", "HSE06 relaxation of the host's own cell in our DFT code (4 atoms): 9 s on 8 vCPUs (AMD EPYC).", "HSE06 band edges of the host in our DFT code (4 atoms): 15 s on 8 vCPUs (Intel Xeon).", "DD-RSH-CAM single point, with a search for lower states, in our DFT code (48 atoms): 183 s on 8 vCPUs (AMD EPYC).", "DD-RSH-CAM relaxation, with a search for lower states, in our DFT code, 7 runs (48 atoms): 120 to 5,562 s each on 8 vCPUs (AMD EPYC, Intel Xeon).", "DD-RSH-CAM band edges of the host in our DFT code (4 atoms): 6 s on 16 vCPUs (AMD EPYC).", "DD-RSH-CAM relaxation of the host's own cell in our DFT code (4 atoms): 11 s on 8 vCPUs (AMD EPYC).", "DD-RSH-CAM band edges of the host in our DFT code (4 atoms): 22 s on 8 vCPUs (Intel Xeon).", "HSE06 single point of a reference in our DFT code, 2 runs (1 to 4 atoms): 15 to 23 s each on 8 vCPUs (AMD EPYC).", "r²SCAN single point, with a search for lower states, in our DFT code, 3 runs (48 atoms): 27 to 171 s each on 8 vCPUs (AMD EPYC).", "r²SCAN single point of a reference in our DFT code, 2 runs (1 to 4 atoms): 4 to 6 s each on 8 vCPUs (AMD EPYC).", "G₀W₀ of the host in our DFT code (4 atoms): 7 s on 16 vCPUs (AMD EPYC).", "G₀W₀ of a doped supercell in our DFT code (48 atoms): 115 s on 16 vCPUs (Intel Xeon)."]}